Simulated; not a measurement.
{"formula": "Na3SmBr6", "space_group": "R-3", "property": "point defect", "of": {"defect": "interstitial H"}, "method": {"name": "DD-RSH-CAM supercell at one k-point, with the atoms held where r²SCAN+rVV10 left them after a search in PBEsol, and corrected for its size", "program": "VASP 6.6.1, with our DFT code for the band gap and the permittivities, and pydefect 0.10.1 for the correction", "known_error": "Hydrogen's levels were 0.13 eV from measured ones on average in eight semiconductors, though in wide gaps it came out deep where a shallow state is also seen."}, "notes": ["Charges from +1 to −1 were calculated, in a supercell of 50 atoms whose images lie 10.8 Å apart. There, at one mean-value k-point, away from Γ, VASP relaxed ten defect structures with PBEsol, and then, with r²SCAN+rVV10, the best at each charge that the defect held. A relaxation stops, often at its first step in the second functional, once it is predicted to gain under 4 meV more in the first or 8 meV in the second, and that gain is counted. One that runs out of steps may have up to 50 meV left. The size correction (after Kumagai and Oba) uses a static permittivity of 5.7 to 7.9 by axis.", "Only its likeliest places were calculated, so a lower one may have been missed. Only the nearest neighbours are listed, so longer bonds may be left out.", "The remaining notes are on the crystal's structure and ground state.", "Sm is calculated as trivalent, with its 4f electrons held in the core, so their moment and levels are left out. Its PAW file is pslibrary's, regenerated with an added f projector that was set by agreement with VASP.", "Sm's empty 4f level may really lie below the conduction band, and narrow the gap.", "The gap in r²SCAN+rVV10 is usually too narrow, unless a real 4f level lies inside it."], "caution": "The crystal's structure or ground state is in some doubt; see the notes after the results.", "values": {"host_band_gap_eV": 7.42, "stable_charges": [1, -1], "transition_levels": [{"charges": "+1/-1", "above_valence_band_eV": 4.41, "below_conduction_band_eV": 3.01}]}, "structure": {"cell": {"a": 7.297, "c": 20.157}, "sites": [["Na", "3a", 0, 0, 0], ["Na", "6c", 0, 0, 0.3116], ["Sm", "3b", 0, 0, 0.5], ["Br", "18f", 0.0137, 0.3646, 0.252]], "relaxed_in": "r²SCAN+rVV10", "starting_structure": "a calculated one from the Open Quantum Materials Database"}, "ground_state": {"method": "r²SCAN+rVV10", "program": "our DFT code", "energy_above_hull_meV_per_atom": 38, "magnetic_order_without_4f_moments": "none"}, "notes_on_the_results": {"notes": ["VASP then ran DD-RSH-CAM on three of the defect's structures and on the perfect cell, with the atoms held. Those are the states that were stable in r²SCAN or might become so, and the hybrid hasn't tested any other charge. The valence-band top is the perfect cell's highest level, moved by r²SCAN's step from its k-point to the true top, and the gap of 7.4 eV is DD-RSH-CAM's by our DFT code. The 4f electrons of Sm are held in the core, so any band edge, level or trapping that they would bring is left out. DD-RSH-CAM's share of exact exchange falls from 100% at short range to 34% at long range, which is the inverse of the crystal's electronic permittivity, and is half way between at 0.4 Å.", "As the Fermi level rises through the gap, the defect's charge goes from +1 to −1. (+1/−1) lies 4.41 eV above the valence-band top and 3.01 eV below the conduction-band bottom. It takes more than one electron at once (negative U), and there the charge 0 lies 0.43 eV higher.", "Counting from the valence-band top, the study from r²SCAN+rVV10's energies, in HSE06's gap of 5.6 eV, has (+1/−1) at 3.22 eV. That puts (+1/−1) 2.36 eV below HSE06's conduction-band bottom.", "At a charge of +1, it has 2 Br at 1.66 to 1.78 Å. At a charge of −1, it has 1 Sm at 2.05 Å and 1 Na at 2.16 Å, and one Na atom has moved 0.9 Å towards it.", "The remaining notes are on the crystal's structure and ground state.", "Another structure of this formula, one built by analogy with a form of Na₃GdBr₆, in space group R3, lies 13 meV per atom below the crystal."]}, "run_times": {"this_property": ["Our DFT code, r²SCAN DFPT permittivity and Born charges with their ground state (10 atoms, 50 k-points, 72-point k-mesh for the field's response in a reduced basis, 256-point k-mesh for the sum of the electric susceptibility): 1.9 min on 16 vCPUs (AMD EPYC).", "Our DFT code, RPA@r²SCAN dielectric matrix at one q-point with its ground state (10 atoms, 4 k-points, 1,292 empty bands, 150 eV screening cutoff): 29 s on 16 vCPUs (Intel Xeon).", "Our DFT code, DD-RSH-CAM single point (10 atoms, 16 k-points): 25 s on 16 vCPUs (Intel Xeon).", "Our DFT code, DD-RSH-CAM's screened stand-in single point with band energies (10 atoms, 16 k-points, bands at 4 k-points): 47 s on 16 vCPUs (Intel Xeon).", "Our DFT code, r²SCAN single point, 2 runs (10 atoms): 8 s (50 k-points) and 13 s (5×5×5 k-mesh) on 4 vCPUs (Intel Xeon).", "Our DFT code, r²SCAN single point with band energies, 4 runs (10 atoms): from 11 s (50 k-points, bands at 19 k-points) to 15 s (50 k-points, bands at 47 k-points) on 4 vCPUs (Intel Xeon), summing to 52 s.", "Our DFT code, HSE06 single point with band energies (10 atoms, 16 k-points, bands at 4 k-points): 45 s on 16 vCPUs (Intel Xeon).", "Our DFT code, r²SCAN DFPT Γ-point phonons, permittivity and Born charges with their ground state (10 atoms, 50 k-points, 72-point k-mesh for the field's response in a reduced basis, 256-point k-mesh for the sum of the electric susceptibility): 3.4 min on 16 vCPUs (Intel Xeon).", "pydefect, finite-size charge corrections, 12 runs: 2 to 3 s each on 4 vCPUs, summing to 29 s.", "Its runs, timed or not, include those on the perfect crystal, and the semilocal search for the defect's structures."]}}